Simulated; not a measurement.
{"formula": "Cs3KMo2S8", "space_group": "P-3m1", "property": "refractive index and optical absorption", "method": {"name": "r²SCAN+rVV10 by independent particles, moved to HSE06's gap, without excitons, local fields, phonons or spin–orbit coupling", "program": "dft", "known_error": "In our tests on 54 crystals with direct gaps over 1.2 eV, it missed the refractive index measured below the gap by 3% on average, while Abbe numbers were about a quarter too high, and absorption near the edge was often only half the measured."}, "notes": ["The onsets share the error of HSE06's gap. In our tests on 150 semiconductors to which it gave 1 to 4 eV, HSE06 missed the measured gap by 0.3 eV on average, and was up to about 1 eV too narrow in ionic ones.", "The remaining notes are on the crystal's structure and ground state.", "The gap in r²SCAN+rVV10 is typically 20 to 30% too narrow, by our tests."], "values": {"refractive_index_at_long_wavelengths": 2.22, "electronic_permittivity": 4.92, "refractive_index_at_589_nm": 2.48, "refractive_index_at_589_nm_by_polarisation": {"across c": 2.46, "along c": 2.5}, "birefringence_at_long_wavelengths": 0.044, "birefringence_at_589_nm": 0.038, "abbe_number": null, "onset_of_direct_absorption_at_1_per_μm_eV": 2.79, "onset_above_band_gap_eV": 0.22, "onset_of_direct_absorption_at_10_per_μm_eV": 2.83, "direct_absorption_at_589_nm_per_μm": 0, "efficiency_of_an_ideal_solar_cell_0.5_μm_thick_by_direct_absorption_percent": 7.2}, "structure": {"cell": {"a": 7.354, "c": 9.873}, "sites": [["Cs", "1a", 0, 0, 0], ["Cs", "2d", "1/3", "2/3", 0.3591], ["K", "1b", 0, 0, 0.5], ["Mo", "2d", "1/3", "2/3", 0.7877], ["S", "2d", "1/3", "2/3", 1.0061], ["S", "6i", 0.1721, 0.8279, 0.7099]], "relaxed_in": "r²SCAN+rVV10", "starting_structure": "a calculated one from the Alexandria database"}, "ground_state": {"method": "r²SCAN+rVV10", "program": "dft", "energy_above_hull_meV_per_atom": 45, "magnetic_order": "none"}, "notes_on_the_results": {"notes": ["Every transition is moved up by 0.60 eV, which makes the least direct gap 2.62 eV, as in HSE06. The band gap in HSE06 is 2.57 eV, and without phonons nothing is absorbed between the two.", "The transition across r²SCAN+rVV10's least direct gap, at M, is forbidden or nearly so: its Kane energy 2|p|²/m is under 0.01 eV. The first transition at that point whose mean Kane energy is 1 eV or more lies 1.35 eV higher.", "The polarisations' onsets lie close together: their spread, from where one reaches 1 per μm to where all do, is 0.02 eV.", "Up to 10 eV, the mean ε₂, smoothed by 0.1 eV, has peaks of 8.2 at 3.0 eV, 7.9 at 4.5 eV, 3.7 at 5.6 eV and 5.9 at 6.5 eV.", "The mean index rises by 0.3778 from 656 to 486 nm, for an Abbe number of 3.9, which doesn't count, since the crystal absorbs at or near those wavelengths.", "Sunlight (AM1.5G) offers 5.4 mA/cm² above the band gap of 2.57 eV, of which a film 500 nm thick on a mirror, with no reflection at its front, absorbs 3.5 by direct transitions. With only the radiative loss of a perfect absorber with that gap, a film's efficiency would be 7.2%."]}, "run_times": {"this_property": ["HSE06 single point with band energies (14 atoms, 18 k-points, bands at 3 k-points): 26 s on 16 vCPUs (Intel Xeon).", "r²SCAN+rVV10 single point with independent-particle optics (14 atoms, 36 k-points, 146 bands, k·p interpolation between the k-points): 75 s on 4 vCPUs (Intel Xeon).", "r²SCAN+rVV10 single point with independent-particle optics (14 atoms, 36 k-points, 1 k-point for the optics, 38 empty bands): 55 s on 4 vCPUs (Intel Xeon).", "Together these used 16 vCPU-minutes."]}}